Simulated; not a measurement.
{"material": "amorphous Sb₃₆As₂₈Se₃₆", "nominal_atomic_percent": {"As": 28.0, "Sb": 36.0, "Se": 36.0}, "how_its_cells_were_made": "A learned potential (a NEP) cooled 6 melts of about 100 atoms (starting temperature 1200 K) at 0.7 K/ps, under 0.3 GPa, and another, PET-MAD, annealed them. VASP, in r²SCAN+rVV10 without spin, then relaxed each glass's atoms and volume at 0 K. The melts were cooled under a load, which was chosen to bring six trial glasses near their measured densities. So fast a quench leaves more disorder than a real glass has, and the composition may really crystallise or unmix.", "cell": "Number 3 of 6. One cell's values scatter about the glass's.", "atoms_in_the_cell": {"As": 28, "Sb": 36, "Se": 36}, "structure": {"method": "A learned potential's quench, last relaxed in r²SCAN+rVV10 by our DFT code.", "cubic_cell_side_angstrom": 14.279, "positions_angstrom": {"As": [[9.08, 3.23, 14.04], [10.45, 2.17, 6.67], [0.11, 5.67, 1.05], [13.47, 12.81, 14.06], [7.72, 5.04, 13.16], [9.22, 3.45, 3.42], [9.67, 6.33, 1.34], [13.55, 11.3, 12.08], [13.12, 12.96, 10.23], [7.65, 2.54, 1.69], [5.64, 3.85, 12.35], [14.26, 0.61, 13.07], [2.95, 13.72, 0.85], [7.04, 12.49, 12.39], [4.76, 2.34, 14.15], [14.28, 5.72, 7.87], [10.61, 0.08, 7.93], [4.13, 5.77, 12.29], [5.53, 3.79, 1.65], [2.36, 4.77, 1.55], [0.86, 8.02, 1.33], [1.72, 11.26, 12.29], [11.01, 4.32, 1.94], [11.3, 5.54, 12.94], [12.72, 7.41, 12.08], [5.07, 3.15, 10.05], [2.47, 3.26, 13.9], [0.26, 5.74, 12.32]], "Sb": [[0.91, 8.08, 6.94], [11.56, 7.98, 2.31], [8.29, 5.18, 5.53], [14.22, 13.01, 3.76], [11.23, 13.07, 1.41], [4.31, 6.54, 0.65], [6.1, 11.51, 1.7], [4.58, 2.23, 6.43], [1.14, 11.85, 1.38], [3.62, 11.72, 4.35], [5.48, 0.55, 10.53], [6.86, 8.67, 13.54], [0.27, 1.32, 6.97], [9.58, 11.44, 12.67], [11.0, 7.75, 7.11], [12.95, 5.68, 3.38], [7.91, 7.04, 3.31], [7.19, 10.01, 5.2], [5.81, 5.95, 8.61], [4.32, 7.04, 5.23], [9.68, 0.98, 4.37], [13.12, 11.22, 8.17], [1.6, 12.18, 7.83], [1.98, 3.63, 4.42], [9.33, 5.49, 11.01], [2.33, 3.15, 10.07], [1.14, 1.41, 1.07], [8.54, 10.03, 9.02], [1.67, 5.99, 10.01], [13.01, 8.91, 0.01], [8.28, 1.25, 12.47], [2.4, 13.88, 12.45], [11.77, 1.28, 10.12], [7.9, 2.5, 7.47], [2.45, 10.28, 9.89], [6.19, 12.76, 7.44]], "Se": [[13.27, 2.84, 8.61], [5.18, 4.55, 5.05], [8.8, 8.87, 11.9], [9.47, 3.04, 10.21], [7.15, 13.9, 0.1], [3.79, 7.35, 7.79], [12.57, 13.7, 6.65], [9.42, 8.77, 4.47], [12.98, 8.77, 5.72], [3.17, 1.23, 4.5], [12.35, 6.56, 9.03], [10.48, 14.23, 12.68], [7.43, 12.22, 3.83], [8.11, 9.93, 1.16], [8.75, 11.46, 6.78], [7.71, 0.3, 9.08], [10.06, 11.85, 10.13], [12.21, 11.46, 3.24], [5.64, 7.2, 11.03], [1.23, 10.83, 4.78], [7.58, 7.31, 7.35], [4.0, 14.18, 8.5], [10.87, 5.5, 5.85], [12.31, 0.87, 2.4], [5.42, 10.79, 12.94], [13.86, 2.76, 4.82], [4.48, 9.73, 2.86], [0.95, 13.98, 9.71], [0.11, 9.13, 9.63], [1.84, 6.81, 4.61], [2.46, 3.58, 7.37], [12.87, 3.96, 12.04], [7.13, 1.16, 5.32], [4.42, 10.77, 6.59], [2.4, 8.1, 13.77], [6.2, 11.12, 9.5]]}}, "density": {"method": "The volume that VASP's r²SCAN+rVV10 gave after the learned potential's quench.", "known_error": "It was about 4% under the measured density in 32 chalcogenide glasses and films.", "g_per_cm3": 5.32}, "thermal_conductivity": {"method": "Calculated by the harmonic theory of Allen and Feldman, in r²SCAN+rVV10 without spin, by our plane-wave PAW DFT code. That relaxed the cell's atoms again at its volume, to 0.003 eV/Å, and found its force constants by perturbation theory, at 300 eV and Γ. They were interpolated to 4×4×4 wavevectors. The long-ranged forces of the Born charges are left out in this cell, and the levels there are smeared by 0.05 eV. A mode's diffusivity sums its couplings to the others by the heat flux, and we gave that sum's delta function a Gaussian's standard deviation of 0.35 meV, which is four spacings of the lower half of the modes. The modes have Bose–Einstein statistics, and the structure is frozen at every temperature. Anharmonicity, the long free paths of sound waves, any electrons' heat and a film's interfaces are left out.", "known_error": "It usually reads low, and it failed its check on changes. For about 35 chalcogenide glasses and films at room temperature, it gave a median of about 0.75 of the measured value, and 0.6 to 1.15 for eight in ten. Most bulk selenides read about 0.7, as did Ge₂Sb₂Te₅, the best-measured film, while one laboratory's films and two Te-rich glasses mostly read high. It followed the changes among bulk Ge–Ga–Se glasses, but among like tellurides it did worse than assuming none. Other temperatures are unchecked, and many such glasses soften or crystallise below 600 K.", "at_300_k_w_per_m_k": 0.162, "along_x_y_and_z_at_300_k_w_per_m_k": [0.167, 0.143, 0.176], "by_temperature_w_per_m_k": {"100 K": 0.147, "150 K": 0.156, "200 K": 0.159, "250 K": 0.161, "300 K": 0.162, "400 K": 0.163, "500 K": 0.163, "600 K": 0.164}, "notes_on_the_results": {"cautions": ["Its response to a field was very uneven, or off by over 10% by the program's estimate, so it was run again without the field."]}}, "run_times": ["r²SCAN+rVV10 relaxation, perturbation theory with a field and Allen–Feldman sums in our DFT code (100 atoms): 1,101 s on 16 vCPUs (AMD EPYC).", "r²SCAN+rVV10 relaxation, perturbation theory and Allen–Feldman sums in our DFT code (100 atoms): 1,000 s on 16 vCPUs (AMD EPYC)."]}